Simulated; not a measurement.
{"formula": "AgBiPtS3", "space_group": "P2_12_12_1", "property": "effective masses", "method": {"name": "r²SCAN without spin–orbit coupling or phonons, as the bare bands' conductivity masses, averaged over each edge's carriers at 300 K", "program": "The DFT code and BoltzTraP2 26.3.1", "known_error": "Without spin–orbit coupling, masses in compounds of Tl, Pb, Bi, Po or At can be far off, and in our tests on two lead chalcogenides were about four times the measured ones or more."}, "notes": ["A carrier's mass is the harmonic mean over directions.", "The distance to the next band is the least at one k-point, among the states within 0.1 eV of the edge.", "Spin–orbit coupling on its heavy atoms can change the masses markedly.", "Coordinates of k are in the reciprocal axes of the conventional cell.", "The remaining notes are on the crystal's structure and ground state.", "r²SCAN puts Cu's and Ag's filled d levels too high, so such a compound's gap is typically 0.6 to 1.1 eV too narrow, and can close.", "With spin–orbit coupling a gap in r²SCAN is usually too narrow, so it needn't be nearer the real one than the gap without."], "caution": "The crystal's structure or ground state is in some doubt; see the notes after the results.", "values": {"electron_mass_mₑ": 0.78, "electron_masses_by_direction_mₑ": {"along c": 0.52, "along b": 0.74, "along a": 1.8}, "electron_density_of_states_mass_mₑ": 1.3, "effective_density_of_conduction_states_at_300_K_per_cm3": 3.6e+19, "conduction_bottom_at": "near k = (0.29, 0, 0)", "distance_to_the_next_conduction_band_eV": 0.2, "hole_mass_mₑ": 1.3, "hole_masses_by_direction_mₑ": {"along b": 0.87, "along c": 1.1, "along a": 4.3}, "hole_density_of_states_mass_mₑ": 2.2, "effective_density_of_valence_states_at_300_K_per_cm3": 8.4e+19, "valence_top_at": "near k = (0.17, 0, 0)", "distance_to_the_next_valence_band_eV": 0.14}, "structure": {"cell": {"a": 4.796, "b": 8.052, "c": 13.627}, "sites": [["Ag", "4a", 0.0392, 0.1691, 0.4453], ["Bi", "4a", 0.0677, 0.1635, 0.1279], ["Pt", "4a", 0.0124, 0.5986, 0.7445], ["S", "4a", 0.1961, 0.1076, 0.9127], ["S", "4a", 0.2306, 0.3437, 0.7115], ["S", "4a", 0.1995, 0.5758, 0.9005]], "relaxed_in": "r²SCAN", "starting_structure": "a calculated one from the Open Quantum Materials Database"}, "ground_state": {"method": "r²SCAN", "program": "dft", "energy_above_hull_meV_per_atom": 12, "magnetic_order": "none"}, "notes_on_the_results": {"notes": ["The remaining notes are on the crystal's structure and ground state.", "The crystal's relaxation moved far from the starting structure.", "The ground state's band edges weren't searched for again with spin–orbit coupling, so its gap with that may be too wide."]}, "run_times": {"this_property": ["r²SCAN single point with band energies, 6 runs (24 atoms, 48 k-points): from 24 s (bands at 30 k-points) to 3.1 min (bands at 320 k-points) on 16 vCPUs (AMD EPYC), summing to 10 min.", "r²SCAN single point with band energies (24 atoms, 48 k-points, bands at 2 k-points): 30 s on 4 vCPUs (AMD EPYC).", "BoltzTraP2, band interpolation and Boltzmann transport (24 atoms, 8 bands, 728 irreducible k-points): 28 s on 4 vCPUs (AMD EPYC).", "Together these used 2.8 vCPU-hours."]}}